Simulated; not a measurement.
{"formula": "VRuIr", "space_group": "Cmcm", "property": "Mössbauer parameters", "of": {"nucleus": "99Ru"}, "method": {"name": "r²SCAN", "program": "dft", "known_error": "In our tests its isomer shifts missed 11 measured ones by 0.06 mm/s on average, of a range of 1.9."}, "notes": ["The parameters are for atoms at rest. Velocities are for the γ ray of 89.4 keV. The coupling is eQVzz, for the excited level's tabulated quadrupole moment Q of +231 mb (Stone, IAEA, INDC(NDS)-0833, 2021).", "The isomer shift is against Ru metal, from the density at the nucleus by a straight line that is fitted to the measured shifts of 11 sites. Four of those are complex ions, which we calculated in salts of our own choice. We haven't compared this nucleus's calculated couplings with measured ones.", "Spin–orbit coupling is left out, which can move the gradients at and beside Ir. In our tests it moved some heavy elements' by next to nothing, and Bi's in Bi₂Se₃ by over half."], "structure": {"cell": {"a": 2.718, "b": 13.996, "c": 4.292}, "sites": [["V", "4c", 0, 0.1076, 0.25], ["Ru", "4c", 0, 0.7749, 0.25], ["Ir", "4c", 0, 0.4394, 0.25]], "relaxed_in": "r²SCAN", "starting_structure": "a calculated one from the Alexandria database"}, "values": {"sites": {"Ru": {"isomer_shift_mm_per_s": 0.05, "quadrupole_coupling_mm_per_s": 0.17, "Vzz_1e21_V_per_m2": 2.16, "asymmetry": 0.17, "Vzz_axis": "along a (towards a neighbouring Ru)"}}}, "ground_state": {"method": "r²SCAN", "program": "dft", "energy_above_hull_meV_per_atom": 96, "magnetic_order": "none"}, "notes_on_the_results": {"notes": ["By Löwdin's projections, Ru's d orbitals hold 7.25 electrons, and dxy + dx²−y² − (dxz + dyz)/2 − dz² is +0.11, with z along the axis of Vzz. These counts move charge from anions to cations, so they compare only between sites with like neighbours, and to about 0.03 electron. A positive imbalance makes Vzz more positive, but uneven p orbitals, which aren't counted, often outweigh it."]}, "run_times": {"this_property": ["r²SCAN single point with electric field gradients (6 atoms, 4,680 k-points): 20 s on 16 vCPUs (AMD EPYC).", "r²SCAN single point with electric field gradients (6 atoms, 2,250 k-points): 24 s on 4 vCPUs (AMD EPYC).", "r²SCAN single point (6 atoms, 1,080 k-points): 20 s on 4 vCPUs (AMD EPYC).", "Together these used 8.3 vCPU-minutes."]}}